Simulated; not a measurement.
{"formula": "TiPdGe", "space_group": "P-62m", "property": "shifts of the vibrations at Γ with pressure", "method": {"name": "harmonic modes at Γ, from force constants by perturbation theory in r²SCAN, in cells with 2% less and more volume, with the shape and atoms relaxed", "program": "The DFT code, with our own scripts for the modes and their slopes", "known_error": "In our only test on a metal, Sb, the slope was nearly twice the measured one, while in 14 insulators without moments, half of 62 measured slopes, all under 10 cm⁻¹ per GPa, were met within 0.4."}, "notes": ["A Grüneisen parameter is −d ln ν/d ln V, and a slope is that times the frequency over the bulk modulus, both at zero pressure and 0 K.", "In our tests, two codes' Grüneisen parameters differed by up to 0.15 for lines above 170 cm⁻¹, and mostly by up to 0.4 for those from 90 to 150, and none under 90 was compared. For a line near 90 cm⁻¹ that pressure softens fast, they were −5.9 and −4.4.", "In our tests on 20 non-magnetic metals in r²SCAN, 1.5 times the k-points along each axis changed the highest line's Grüneisen parameter by 3% or less in 18, and by 10 and 14% in the other two.", "The k-points can move a metal's low modes far: in our tests a denser mesh raised one by half in one metal, and made a large imaginary one real in another.", "The remaining notes are on the crystal's structure and ground state.", "A real form can lie above another if it is made at high pressure or temperature. DFT can also misrank two forms, as r²SCAN puts rutile above anatase, and hcp Co above bcc."], "caution": "Some of these results are doubtful; see the notes after them.", "structure": {"cell": {"a": 6.595, "c": 3.714}, "sites": [["Ti", "3f", 0.4118, 0, 0], ["Pd", "3g", 0.7404, 0, 0.5], ["Ge", "1a", 0, 0, 0], ["Ge", "2d", "1/3", "2/3", 0.5]], "relaxed_in": "r²SCAN", "starting_structure": "a measured one from the Crystallography Open Database"}, "values": {"highest_mode_slope_cm-1_per_GPa": 3.1, "highest_mode_gruneisen_parameter": 1.97, "least_gruneisen_parameter_of_modes_from_50_cm-1": 1.7, "modes": [{"frequency_cm-1": 81, "symmetry": "A2″", "allowed_in": "infrared", "gruneisen_parameter": 2.4, "slope_cm-1_per_GPa": 1.2, "kinetic_energy_and_motion": "Ge 43%, Pd 36%, Ti 21%"}, {"frequency_cm-1": 83, "symmetry": "E′", "allowed_in": "Raman and infrared", "gruneisen_parameter": 2.0, "slope_cm-1_per_GPa": 1.0, "kinetic_energy_and_motion": "Pd 68%, Ge 31%"}, {"frequency_cm-1": 90, "symmetry": "E″", "allowed_in": "Raman", "gruneisen_parameter": 3.6, "slope_cm-1_per_GPa": 2.0, "kinetic_energy_and_motion": "Pd 100%"}, {"frequency_cm-1": 139, "symmetry": "A2′", "allowed_in": "neither Raman nor infrared", "gruneisen_parameter": 1.9, "slope_cm-1_per_GPa": 1.6, "kinetic_energy_and_motion": "Pd 98%"}, {"frequency_cm-1": 154, "symmetry": "E′", "allowed_in": "Raman and infrared", "gruneisen_parameter": 1.7, "slope_cm-1_per_GPa": 1.6, "kinetic_energy_and_motion": "Ge 52%, Ti 46%"}, {"frequency_cm-1": 162, "symmetry": "A1″", "allowed_in": "neither Raman nor infrared", "gruneisen_parameter": 1.7, "slope_cm-1_per_GPa": 1.7, "kinetic_energy_and_motion": "Ge 100%"}, {"frequency_cm-1": 176, "symmetry": "A1′", "allowed_in": "Raman", "gruneisen_parameter": 2.08, "slope_cm-1_per_GPa": 2.3, "kinetic_energy_and_motion": "Pd 80%, Ti 20%"}, {"frequency_cm-1": 185, "symmetry": "E′", "allowed_in": "Raman and infrared", "gruneisen_parameter": 2.46, "slope_cm-1_per_GPa": 2.8, "kinetic_energy_and_motion": "Ti 53%, Pd 39%"}, {"frequency_cm-1": 195, "symmetry": "E″", "allowed_in": "Raman", "gruneisen_parameter": 2.46, "slope_cm-1_per_GPa": 3.0, "kinetic_energy_and_motion": "Ti 100%"}, {"frequency_cm-1": 217, "symmetry": "A1′", "allowed_in": "Raman", "gruneisen_parameter": 2.38, "slope_cm-1_per_GPa": 3.2, "kinetic_energy_and_motion": "Ti 80%, Pd 20%"}, {"frequency_cm-1": 217, "symmetry": "A2′", "allowed_in": "neither Raman nor infrared", "gruneisen_parameter": 1.94, "slope_cm-1_per_GPa": 2.6, "kinetic_energy_and_motion": "Ti 98%"}, {"frequency_cm-1": 231, "symmetry": "E′", "allowed_in": "Raman and infrared", "gruneisen_parameter": 2.19, "slope_cm-1_per_GPa": 3.1, "kinetic_energy_and_motion": "Ti 47%, Ge 46%; stretches Pd–Ge"}, {"frequency_cm-1": 242, "symmetry": "A2″", "allowed_in": "infrared", "gruneisen_parameter": 2.33, "slope_cm-1_per_GPa": 3.5, "kinetic_energy_and_motion": "Ge 83%, Pd 16%; stretches Pd–Ge"}, {"frequency_cm-1": 252, "symmetry": "A2″", "allowed_in": "infrared", "gruneisen_parameter": 2.01, "slope_cm-1_per_GPa": 3.1, "kinetic_energy_and_motion": "Ti 58%, Ge 41%"}, {"frequency_cm-1": 255, "symmetry": "E′", "allowed_in": "Raman and infrared", "gruneisen_parameter": 1.76, "slope_cm-1_per_GPa": 2.8, "kinetic_energy_and_motion": "Ge 73%, Pd 21%; stretches Pd–Ge"}, {"frequency_cm-1": 260, "symmetry": "E′", "allowed_in": "Raman and infrared", "gruneisen_parameter": 1.97, "slope_cm-1_per_GPa": 3.1, "kinetic_energy_and_motion": "Ge 58%, Ti 26%, Pd 16%; stretches Pd–Ge"}], "bulk_modulus_GPa": 162, "percent_change_of_axes_for_1_percent_of_volume": {"a": 0.3, "c": 0.4}}, "ground_state": {"method": "r²SCAN", "program": "dft", "energy_above_hull_meV_per_atom": 30, "magnetic_order": "none"}, "notes_on_the_results": {"notes": ["If it's really a metal, free electrons largely hide the infrared lines.", "A separate calculation of its harmonic spectrum, by frozen waves, found no imaginary mode at its own wavevectors.", "The remaining notes are on the crystal's structure and ground state.", "The crystal lies 30 meV per atom above another structure of this formula, one from the Materials Project in space group Pnma."]}, "run_times": {"this_property": ["r²SCAN relaxation in a fixed cell, 5 runs (9 atoms, 832 k-points): from 14 s (1 step) to 25 s (3 steps) on 16 vCPUs (Intel Xeon), summing to 99 s.", "r²SCAN DFPT Γ-point phonons with their ground state, 3 runs (9 atoms, 832 k-points): 25 to 47 min each on 16 vCPUs (Intel Xeon), summing to 99 min.", "Together these used 27 vCPU-hours."]}}